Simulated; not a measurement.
{"material": "amorphous Ta₀.₈Si₀.₂O₁.₄₆N₀.₆₃ on Si", "family": "amorphous insulators on silicon, germanium and other cubic channels", "design": {"channel": "Si", "host": "Ta", "guest": "Si", "share": 0.2, "nitrogen": 0.3}, "what": "one periodic stack of amorphous Ta₀.₈Si₀.₂O₁.₄₆N₀.₆₃ and Si(001), with two interfaces", "formula": "Ta28N26O61Si95", "method": "A stack is periodic, with two abrupt interfaces on Si(001), and has no native oxide, interlayer, hydrogen or fixed charge. The insulator has just enough extra anions to take the electrons of the faces' cut bonds. The insulator was melted and quenched between the faces by the learned potential PET-MAD, with every mass set to 25 u, under restraints that keep the channel whole, its back bonds free of anions, the anions apart and the film unpolarised. Then r²SCAN relaxed it for up to about eight steps at one k-point, with the channel's inner planes held, and lined up the two sides by the potentials at their atoms. The insulator's edges are medians over 6 cells of the glass alone, which PET-MAD quenched and r²SCAN relaxed. They are from PBE0 with 1/ε∞ of exact exchange, in one snapshot of PET-MAD's zero-point and 300 K vibrations. The channel's edges are HSE06's at r²SCAN's lattice, with the valence edge raised as spin–orbit coupling raises r²SCAN's. The code is our DFT code, but for the channel's lattice and spin–orbit shift and the glass's ε∞, which are VASP's.", "check_against_measurements": {"summary": "This method failed its check, against internal photoemission from one group on 12 channels and photoemission from seven groups on silicon. Between channels, a change in the insulator's conduction edge over the channel's valence edge was 0.68 eV off (root mean square), where 0.5 was allowed and predicting no change gives 0.70. A change of insulator was 0.69 eV off for electrons, against 0.64, and 0.87 for holes, against 0.92. Without silica, both were about twice as far off as predicting no change. Against internal photoemission, the conduction edges of insulators other than silica lay 0.5 eV too low on silicon, on average, and 0.5 eV too high on germanium. Barriers for holes were 0.7 eV too high on average, and Al₂O₃'s and HfO₂'s on silicon 0.9 to 2.3 eV too high. Nine of the alloy channels weren't compared, SiGe among them. The channel's gap, which the barrier for electrons subtracts, is unchecked, as are the density, the permittivity and the bonds.", "properties": {}}, "caveats": ["The potential feels no long-range field, and it sets where the ions near the interface end up, and so the interface's dipole. Melting eight pairs again in r²SCAN moved their mean barriers by up to 0.7 eV, and the standard errors leave that out.", "A stack has a gap if r²SCAN gives it over 0.3 eV at its one k-point. The others are averaged in, and the mean is unsound if they are the majority.", "By our own rule, a cell is partly crystallised if its cations' strongest Bragg peak is over half a perfect crystal's. Glassy ones have 0.15 to 0.4 of it, and some lie between.", "The hybrid's gaps of these glasses can miss those of real films by about 2 eV either way. Silica's is 9.9 eV against a measured 8.9 (Afanas'ev and Stesmans, 2000)."], "against_photoemission": "This very pair wasn't compared. In the check's Ta₂O₅ on Si, the barrier for holes is 0.53 eV above one group's measured value. Nitrogen moves the valence edge, and this design may miss by another amount.", "this_stack": {"electron_barrier_ev": 0.606, "hole_barrier_ev": 2.411, "r2scan_gap_at_one_k_point_ev": 0.778}, "mean_of_all_stacks": {"electron_barrier_ev": 0.299, "hole_barrier_ev": 2.713, "percent_with_a_gap": 70.0}, "partly_crystallised": false, "strongest_bragg_peak_of_the_cations": 0.27, "mean_atom_of_the_channel_faces": {"bonds_to_insulator_anions": 2.0, "bonds_to_insulator_cations": 0.0, "bonds_along_the_face": 0.0, "share_with_under_four_bonds": 0.0}, "largest_force_left_ev_angstrom": 0.088, "quench_ps": 14.1, "structure_from_learned_potential": {"lattice_angstrom": [[10.88, 0.0, 0.0], [0.0, 10.88, 0.0], [0.0, 0.0, 30.568]], "sites_fractional": [["Si", 0.0058, 0.0139, 0.4403], ["Si", 0.2131, 0.2175, 0.4477], ["Si", 0.9944, 0.4783, 0.4387], ["Si", 0.2804, 0.7859, 0.4476], ["Si", 0.5114, 0.9648, 0.4514], ["Si", 0.7685, 0.3001, 0.4454], ["Si", 0.5084, 0.505, 0.4386], ["Si", 0.7093, 0.6976, 0.4455], ["Si", 0.1305, 0.3634, 0.3975], ["Si", 0.3844, 0.118, 0.4095], ["Si", 0.1334, 0.882, 0.4005], ["Si", 0.3723, 0.6327, 0.4012], ["Si", 0.6266, 0.3789, 0.3946], ["Si", 0.8597, 0.1292, 0.4026], ["Si", 0.6214, 0.8535, 0.3989], ["Si", 0.8744, 0.6231, 0.4015], ["Si", 0.9935, 0.2449, 0.3558], ["Si", 0.2585, 0.006, 0.3573], ["Si", 0.0022, 0.7525, 0.3579], ["Si", 0.2513, 0.5005, 0.3567], ["Si", 0.4962, 0.2441, 0.3578], ["Si", 0.7445, 0.9949, 0.3575], ["Si", 0.4938, 0.7459, 0.3534], ["Si", 0.7539, 0.5046, 0.3536], ["Si", 0.125, 0.125, 0.3114], ["Si", 0.375, 0.375, 0.3114], ["Si", 0.125, 0.625, 0.3114], ["Si", 0.375, 0.875, 0.3114], ["Si", 0.625, 0.125, 0.3114], ["Si", 0.875, 0.375, 0.3114], ["Si", 0.625, 0.625, 0.3114], ["Si", 0.875, 0.875, 0.3114], ["Si", 0.0, 0.0, 0.2669], ["Si", 0.25, 0.25, 0.2669], ["Si", 0.0, 0.5, 0.2669], ["Si", 0.25, 0.75, 0.2669], ["Si", 0.5, 0.0, 0.2669], ["Si", 0.75, 0.25, 0.2669], ["Si", 0.5, 0.5, 0.2669], ["Si", 0.75, 0.75, 0.2669], ["Si", 0.125, 0.375, 0.2224], ["Si", 0.375, 0.125, 0.2224], ["Si", 0.125, 0.875, 0.2224], ["Si", 0.375, 0.625, 0.2224], ["Si", 0.625, 0.375, 0.2224], ["Si", 0.875, 0.125, 0.2224], ["Si", 0.625, 0.875, 0.2224], ["Si", 0.875, 0.625, 0.2224], ["Si", 0.0, 0.25, 0.178], ["Si", 0.25, 0.0, 0.178], ["Si", 0.0, 0.75, 0.178], ["Si", 0.25, 0.5, 0.178], ["Si", 0.5, 0.25, 0.178], ["Si", 0.75, 0.0, 0.178], ["Si", 0.5, 0.75, 0.178], ["Si", 0.75, 0.5, 0.178], ["Si", 0.125, 0.125, 0.1335], ["Si", 0.375, 0.375, 0.1335], ["Si", 0.125, 0.625, 0.1335], ["Si", 0.375, 0.875, 0.1335], ["Si", 0.625, 0.125, 0.1335], ["Si", 0.875, 0.375, 0.1335], ["Si", 0.625, 0.625, 0.1335], ["Si", 0.875, 0.875, 0.1335], ["Si", 0.9935, 0.0076, 0.0906], ["Si", 0.2472, 0.2518, 0.0906], ["Si", 0.9997, 0.4981, 0.0868], ["Si", 0.2506, 0.7476, 0.0902], ["Si", 0.5061, 0.9966, 0.0897], ["Si", 0.7531, 0.2485, 0.0872], ["Si", 0.4946, 0.5093, 0.0889], ["Si", 0.749, 0.7467, 0.0857], ["Si", 0.1204, 0.3629, 0.0425], ["Si", 0.3803, 0.1283, 0.0505], ["Si", 0.122, 0.8784, 0.0524], ["Si", 0.375, 0.6385, 0.0411], ["Si", 0.6221, 0.381, 0.0483], ["Si", 0.8825, 0.1281, 0.0394], ["Si", 0.615, 0.8715, 0.0402], ["Si", 0.8858, 0.6284, 0.0398], ["Si", 0.0449, 0.2072, 0.9897], ["Si", 0.2503, 0.0017, 0.0123], ["Si", 0.0014, 0.787, 0.9986], ["Si", 0.2634, 0.4833, 0.0062], ["Si", 0.4767, 0.2739, 0.0065], ["Si", 0.773, 0.9731, 0.0026], ["Si", 0.4498, 0.8, 0.99], ["Si", 0.7461, 0.4982, 0.0026], ["O", 0.8108, 0.0254, 0.6558], ["N", 0.0889, 0.1299, 0.4664], ["Ta", 0.9219, 0.7783, 0.7708], ["O", 0.452, 0.8734, 0.8085], ["N", 0.8166, 0.8671, 0.5641], ["O", 0.2369, 0.2787, 0.4974], ["Ta", 0.1313, 0.993, 0.8303], ["O", 0.2028, 0.5329, 0.9611], ["N", 0.4052, 0.6783, 0.7217], ["O", 0.1323, 0.5602, 0.6412], ["Ta", 0.1782, 0.1854, 0.6166], ["N", 0.4538, 0.8549, 0.638], ["O", 0.5032, 0.0176, 0.715], ["O", 0.2739, 0.6846, 0.789], ["Ta", 0.9551, 0.945, 0.6681], ["Ta", 0.8718, 0.226, 0.8141], ["Si", 0.7193, 0.1472, 0.6551], ["Ta", 0.7178, 0.5941, 0.717], ["O", 0.1435, 0.7209, 0.7133], ["O", 0.2421, 0.3114, 0.9098], ["N", 0.0613, 0.8583, 0.7984], ["O", 0.3919, 0.8764, 0.4656], ["N", 0.3972, 0.2196, 0.7616], ["O", 0.9554, 0.5114, 0.929], ["O", 0.1818, 0.582, 0.8717], ["N", 0.8714, 0.6766, 0.719], ["Ta", 0.5981, 0.6227, 0.9121], ["N", 0.3321, 0.9059, 0.9768], ["Ta", 0.1017, 0.24, 0.8757], ["N", 0.8945, 0.2541, 0.7488], ["O", 0.6856, 0.1862, 0.7055], ["N", 0.5091, 0.0903, 0.8179], ["O", 0.2096, 0.7358, 0.4909], ["O", 0.6933, 0.3266, 0.4912], ["Ta", 0.8365, 0.3729, 0.9143], ["O", 0.3165, 0.1047, 0.6396], ["O", 0.412, 0.4265, 0.4697], ["O", 0.8783, 0.9198, 0.8899], ["O", 0.0708, 0.5393, 0.4788], ["O", 0.0756, 0.0621, 0.6579], ["O", 0.639, 0.6568, 0.6669], ["Ta", 0.6641, 0.4746, 0.5259], ["O", 0.5223, 0.6512, 0.8528], ["Ta", 0.5166, 0.274, 0.8052], ["Ta", 0.3411, 0.3946, 0.5269], ["Ta", 0.2574, 0.5028, 0.6059], ["N", 0.0182, 0.126, 0.8272], ["O", 0.0549, 0.3027, 0.6424], ["N", 0.5947, 0.1093, 0.6277], ["O", 0.5042, 0.2341, 0.9552], ["Ta", 0.7858, 0.9406, 0.5113], ["N", 0.1177, 0.1068, 0.5672], ["O", 0.0117, 0.2488, 0.9389], ["O", 0.7487, 0.786, 0.4849], ["Ta", 0.8907, 0.3784, 0.605], ["O", 0.1531, 0.0968, 0.9854], ["O", 0.8815, 0.8751, 0.99], ["O", 0.0078, 0.6336, 0.7905], ["Ta", 0.4777, 0.6261, 0.793], ["O", 0.4602, 0.5026, 0.9195], ["O", 0.7798, 0.0932, 0.8348], ["O", 0.9357, 0.9297, 0.4766], ["O", 0.7537, 0.6064, 0.5516], ["Ta", 0.4132, 0.0225, 0.7668], ["O", 0.7428, 0.7172, 0.8973], ["Si", 0.4941, 0.9633, 0.8493], ["Ta", 0.467, 0.0222, 0.6532], ["O", 0.3956, 0.9691, 0.8895], ["N", 0.1598, 0.275, 0.7374], ["N", 0.09, 0.7736, 0.9522], ["O", 0.6623, 0.5821, 0.9704], ["O", 0.8979, 0.3739, 0.4581], ["N", 0.9651, 0.7826, 0.6404], ["O", 0.4803, 0.2956, 0.8666], ["Ta", 0.409, 0.3424, 0.9183], ["O", 0.3671, 0.3769, 0.99], ["N", 0.9425, 0.3328, 0.8594], ["N", 0.6333, 0.6406, 0.7666], ["N", 0.6244, 0.5763, 0.47], ["O", 0.7084, 0.4694, 0.8957], ["O", 0.007, 0.4806, 0.708], ["Ta", 0.8835, 0.7099, 0.5809], ["O", 0.8672, 0.1123, 0.5252], ["O", 0.9924, 0.339, 0.5554], ["O", 0.8105, 0.3818, 0.977], ["N", 0.0226, 0.6804, 0.5496], ["Si", 0.853, 0.7802, 0.8711], ["N", 0.1572, 0.0674, 0.8929], ["Ta", 0.0225, 0.3124, 0.7078], ["O", 0.8193, 0.2579, 0.6423], ["Si", 0.7421, 0.2885, 0.7377], ["O", 0.7286, 0.4216, 0.7134], ["N", 0.2447, 0.538, 0.5413], ["O", 0.6207, 0.9407, 0.8764], ["Si", 0.1311, 0.6291, 0.5156], ["O", 0.4622, 0.4578, 0.7958], ["O", 0.7196, 0.0181, 0.9559], ["Ta", 0.7512, 0.0393, 0.8948], ["Ta", 0.0882, 0.615, 0.9239], ["O", 0.2098, 0.2891, 0.8263], ["N", 0.6863, 0.2887, 0.7895], ["O", 0.8152, 0.795, 0.8189], ["Ta", 0.0182, 0.6432, 0.6785], ["O", 0.2964, 0.8967, 0.7421], ["N", 0.3968, 0.5763, 0.6253], ["O", 0.935, 0.9158, 0.7275], ["O", 0.507, 0.4412, 0.5467], ["Si", 0.2771, 0.7506, 0.7382], ["Ta", 0.4685, 0.6971, 0.6621], ["Ta", 0.2428, 0.9277, 0.916], ["O", 0.9808, 0.7034, 0.8731], ["Si", 0.248, 0.2328, 0.7786], ["O", 0.7507, 0.3804, 0.5727], ["Ta", 0.0204, 0.1838, 0.5251], ["Ta", 0.1328, 0.7013, 0.8287], ["N", 0.2809, 0.3283, 0.5891], ["O", 0.762, 0.2125, 0.9078], ["O", 0.6153, 0.9953, 0.4894], ["O", 0.5024, 0.7458, 0.9434], ["O", 0.8959, 0.5423, 0.6264], ["O", 0.2413, 0.0759, 0.7908], ["N", 0.1997, 0.8378, 0.8661]]}, "structure_after_r2scan": {"lattice_angstrom": [[10.88, 0.0, 0.0], [0.0, 10.88, 0.0], [0.0, 0.0, 30.568]], "sites_fractional": [["Si", 0.0081, 0.0116, 0.4402], ["Si", 0.2161, 0.2137, 0.4476], ["Si", 0.9986, 0.4748, 0.4386], ["Si", 0.2835, 0.7842, 0.4476], ["Si", 0.5147, 0.9614, 0.4513], ["Si", 0.7715, 0.2974, 0.4449], ["Si", 0.5116, 0.5043, 0.4389], ["Si", 0.714, 0.6939, 0.446], ["Si", 0.1336, 0.3602, 0.3974], ["Si", 0.3879, 0.1162, 0.4103], ["Si", 0.1362, 0.8804, 0.4007], ["Si", 0.3745, 0.6316, 0.4016], ["Si", 0.6287, 0.3771, 0.3949], ["Si", 0.8624, 0.1268, 0.4026], ["Si", 0.6243, 0.8501, 0.3993], ["Si", 0.8785, 0.6208, 0.4021], ["Si", 0.994, 0.2449, 0.3555], ["Si", 0.2595, 0.0059, 0.3573], ["Si", 0.0033, 0.7522, 0.3578], ["Si", 0.252, 0.5002, 0.3566], ["Si", 0.497, 0.2438, 0.3576], ["Si", 0.7451, 0.9942, 0.3574], ["Si", 0.4944, 0.746, 0.3534], ["Si", 0.7546, 0.505, 0.3539], ["Si", 0.125, 0.125, 0.3114], ["Si", 0.375, 0.375, 0.3114], ["Si", 0.125, 0.625, 0.3114], ["Si", 0.375, 0.875, 0.3114], ["Si", 0.625, 0.125, 0.3114], ["Si", 0.875, 0.375, 0.3114], ["Si", 0.625, 0.625, 0.3114], ["Si", 0.875, 0.875, 0.3114], ["Si", 0.0, 0.0, 0.2669], ["Si", 0.25, 0.25, 0.2669], ["Si", 0.0, 0.5, 0.2669], ["Si", 0.25, 0.75, 0.2669], ["Si", 0.5, 0.0, 0.2669], ["Si", 0.75, 0.25, 0.2669], ["Si", 0.5, 0.5, 0.2669], ["Si", 0.75, 0.75, 0.2669], ["Si", 0.125, 0.375, 0.2224], ["Si", 0.375, 0.125, 0.2224], ["Si", 0.125, 0.875, 0.2224], ["Si", 0.375, 0.625, 0.2224], ["Si", 0.625, 0.375, 0.2224], ["Si", 0.875, 0.125, 0.2224], ["Si", 0.625, 0.875, 0.2224], ["Si", 0.875, 0.625, 0.2224], ["Si", 0.0, 0.25, 0.178], ["Si", 0.25, 0.0, 0.178], ["Si", 0.0, 0.75, 0.178], ["Si", 0.25, 0.5, 0.178], ["Si", 0.5, 0.25, 0.178], ["Si", 0.75, 0.0, 0.178], ["Si", 0.5, 0.75, 0.178], ["Si", 0.75, 0.5, 0.178], ["Si", 0.125, 0.125, 0.1335], ["Si", 0.375, 0.375, 0.1335], ["Si", 0.125, 0.625, 0.1335], ["Si", 0.375, 0.875, 0.1335], ["Si", 0.625, 0.125, 0.1335], ["Si", 0.875, 0.375, 0.1335], ["Si", 0.625, 0.625, 0.1335], ["Si", 0.875, 0.875, 0.1335], ["Si", 0.993, 0.0078, 0.0909], ["Si", 0.2472, 0.2521, 0.0909], ["Si", 0.9986, 0.4986, 0.0863], ["Si", 0.25, 0.7481, 0.0904], ["Si", 0.5067, 0.9972, 0.0892], ["Si", 0.7527, 0.2492, 0.0876], ["Si", 0.4942, 0.5096, 0.0891], ["Si", 0.7482, 0.7483, 0.0842], ["Si", 0.1205, 0.3629, 0.0426], ["Si", 0.3798, 0.1292, 0.0504], ["Si", 0.1207, 0.8785, 0.0526], ["Si", 0.3752, 0.6402, 0.041], ["Si", 0.6215, 0.3806, 0.0484], ["Si", 0.8823, 0.1295, 0.0398], ["Si", 0.6164, 0.8774, 0.0373], ["Si", 0.8843, 0.6266, 0.0377], ["Si", 0.0439, 0.2069, 0.9912], ["Si", 0.2488, 0.0029, 0.013], ["Si", 0.9996, 0.7911, 0.9983], ["Si", 0.2626, 0.4848, 0.0072], ["Si", 0.4757, 0.2755, 0.0068], ["Si", 0.776, 0.9817, 0.9992], ["Si", 0.4485, 0.8012, 0.9902], ["Si", 0.7427, 0.4935, 0.0011], ["O", 0.8123, 0.0135, 0.6551], ["N", 0.0931, 0.1256, 0.4666], ["Ta", 0.918, 0.768, 0.7714], ["O", 0.4533, 0.8711, 0.8092], ["N", 0.8269, 0.8612, 0.5645], ["O", 0.2398, 0.2767, 0.4974], ["Ta", 0.1187, 0.9879, 0.8335], ["O", 0.1991, 0.5352, 0.9625], ["N", 0.4119, 0.6761, 0.7251], ["O", 0.1295, 0.547, 0.6404], ["Ta", 0.1809, 0.1822, 0.6181], ["N", 0.4598, 0.8482, 0.6407], ["O", 0.5004, 0.0098, 0.7184], ["O", 0.2719, 0.6799, 0.7901], ["Ta", 0.9581, 0.9347, 0.6672], ["Ta", 0.8613, 0.2246, 0.8209], ["Si", 0.7228, 0.1358, 0.6574], ["Ta", 0.7235, 0.5784, 0.7159], ["O", 0.1504, 0.7106, 0.7129], ["O", 0.2392, 0.316, 0.9111], ["N", 0.0513, 0.8533, 0.8005], ["O", 0.3953, 0.8738, 0.4661], ["N", 0.39, 0.2101, 0.7626], ["O", 0.9503, 0.5147, 0.9319], ["O", 0.1788, 0.581, 0.8733], ["N", 0.8746, 0.6647, 0.7186], ["Ta", 0.5949, 0.6249, 0.9118], ["N", 0.3299, 0.9059, 0.9775], ["Ta", 0.0997, 0.2439, 0.8783], ["N", 0.8947, 0.2526, 0.7554], ["O", 0.6963, 0.1686, 0.7088], ["N", 0.5011, 0.0882, 0.821], ["O", 0.2114, 0.7323, 0.4903], ["O", 0.6958, 0.3228, 0.4911], ["Ta", 0.8393, 0.3804, 0.9122], ["O", 0.3185, 0.0996, 0.641], ["O", 0.4151, 0.4254, 0.47], ["O", 0.8818, 0.9158, 0.8868], ["O", 0.0761, 0.5331, 0.479], ["O", 0.0776, 0.0529, 0.6583], ["O", 0.6447, 0.6445, 0.6662], ["Ta", 0.6689, 0.4698, 0.5262], ["O", 0.527, 0.6496, 0.8514], ["Ta", 0.5092, 0.2676, 0.8063], ["Ta", 0.3471, 0.3896, 0.5271], ["Ta", 0.2597, 0.5013, 0.6057], ["N", 0.0077, 0.1258, 0.8338], ["O", 0.053, 0.2926, 0.6443], ["N", 0.5945, 0.1017, 0.6312], ["O", 0.5048, 0.2369, 0.9554], ["Ta", 0.7903, 0.9353, 0.5116], ["N", 0.1253, 0.105, 0.568], ["O", 0.0082, 0.2472, 0.9401], ["O", 0.7509, 0.7812, 0.4863], ["Ta", 0.8911, 0.3684, 0.606], ["O", 0.1509, 0.0964, 0.9859], ["O", 0.8813, 0.8793, 0.9872], ["O", 0.0089, 0.6274, 0.79], ["Ta", 0.4846, 0.6199, 0.7913], ["O", 0.4578, 0.5056, 0.9188], ["O", 0.7779, 0.0702, 0.8274], ["O", 0.936, 0.9255, 0.4757], ["O", 0.7624, 0.5994, 0.5516], ["Ta", 0.4053, 0.0156, 0.769], ["O", 0.7413, 0.7199, 0.8995], ["Si", 0.4912, 0.9589, 0.8515], ["Ta", 0.4666, 0.0161, 0.6564], ["O", 0.3925, 0.9596, 0.8908], ["N", 0.1561, 0.2614, 0.7378], ["N", 0.0898, 0.7777, 0.9517], ["O", 0.6576, 0.5781, 0.9695], ["O", 0.8997, 0.3728, 0.4584], ["N", 0.9707, 0.7696, 0.6407], ["O", 0.4752, 0.2991, 0.8668], ["Ta", 0.4068, 0.3454, 0.9193], ["O", 0.3674, 0.3799, 0.9902], ["N", 0.9548, 0.3453, 0.86], ["N", 0.6426, 0.6262, 0.7661], ["N", 0.6287, 0.5727, 0.4703], ["O", 0.7111, 0.4753, 0.8935], ["O", 0.0135, 0.4702, 0.7102], ["Ta", 0.8906, 0.7028, 0.5812], ["O", 0.8768, 0.1057, 0.5263], ["O", 0.996, 0.3346, 0.5567], ["O", 0.7988, 0.3742, 0.9735], ["N", 0.0309, 0.6703, 0.5509], ["Si", 0.8504, 0.7745, 0.8706], ["N", 0.1581, 0.0657, 0.8945], ["Ta", 0.0179, 0.3018, 0.7101], ["O", 0.8189, 0.2484, 0.6438], ["Si", 0.7439, 0.2765, 0.7408], ["O", 0.7328, 0.4052, 0.7132], ["N", 0.2535, 0.5344, 0.5407], ["O", 0.6201, 0.936, 0.8772], ["Si", 0.1375, 0.6232, 0.5153], ["O", 0.4607, 0.4535, 0.7944], ["O", 0.7365, 0.0389, 0.9517], ["Ta", 0.7548, 0.0357, 0.8889], ["Ta", 0.0854, 0.6169, 0.925], ["O", 0.208, 0.2835, 0.8274], ["N", 0.6795, 0.2817, 0.7913], ["O", 0.8085, 0.7817, 0.8189], ["Ta", 0.0236, 0.6328, 0.6795], ["O", 0.2909, 0.8913, 0.7435], ["N", 0.3982, 0.5741, 0.6283], ["O", 0.9374, 0.9026, 0.7261], ["O", 0.5116, 0.4378, 0.5478], ["Si", 0.2795, 0.744, 0.7399], ["Ta", 0.4754, 0.6909, 0.6646], ["Ta", 0.2365, 0.9234, 0.9175], ["O", 0.977, 0.6962, 0.8734], ["Si", 0.2414, 0.2231, 0.7805], ["O", 0.7525, 0.3723, 0.573], ["Ta", 0.0273, 0.181, 0.5255], ["Ta", 0.131, 0.6964, 0.8293], ["N", 0.2832, 0.3278, 0.5907], ["O", 0.7721, 0.2179, 0.8895], ["O", 0.6184, 0.9921, 0.4898], ["O", 0.4996, 0.7467, 0.9431], ["O", 0.8944, 0.5312, 0.6278], ["O", 0.2316, 0.0678, 0.7936], ["N", 0.1955, 0.8347, 0.8661]]}, "definitions": "The barrier for holes is the channel's valence edge less the insulator's, and that for electrons is the insulator's conduction edge less the channel's. By our own rule, the glass's valence edge passes over one filled level for every 20 anions, which in oxides usually puts it 0.2 to 0.7 eV under the highest, and with nitrogen can put it further. Its conduction edge passes over up to as many empty levels that are spread over fewer than ten atoms.", "run_times": ["r²SCAN and HSE06 on the channel's crystal in our DFT code (8 atoms): 26 s on 16 vCPUs (Intel Xeon).", "melt, quench and vibrations of the glass with PET-MAD, 6 runs (108 atoms): 2,252 to 3,412 s each on 4 vCPUs (AMD EPYC).", "r²SCAN relaxation of the glass in our DFT code, 6 runs (108 atoms): 176 to 829 s each on 16 vCPUs (AMD EPYC, Intel Xeon).", "levels of the glass in our DFT code, once with HSE06 and twice with dielectric-dependent PBE0, 6 runs (108 atoms): 204 to 554 s each on 16 vCPUs (AMD EPYC, Intel Xeon).", "melt and quench of the insulator on the channel with PET-MAD, 10 runs (210 atoms): 509 to 2,098 s each on 16 vCPUs (AMD EPYC, Intel Xeon).", "r²SCAN relaxation of the stack in our DFT code, 10 runs (210 atoms): 79 to 301 s each on 16 vCPUs (AMD EPYC, Intel Xeon)."]}